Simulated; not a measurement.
{"formula": "AgRh(PO4)2", "space_group": "P-1", "property": "band gap", "method": {"name": "HSE06, without phonons or spin–orbit coupling", "program": "dft", "known_error": "In our one test on a magnet of a 4d or 5d metal HSE06's gap was about 2 eV wider than the measured one, and in 44 magnetic insulators of 3d metals it missed by 0.7 eV on average."}, "notes": ["The least direct gap is taken within one spin.", "An atomic sphere holds only a third to three quarters of a 4d or 5d ion's spin.", "Coordinates of k are in the reciprocal axes of the conventional cell.", "The remaining notes are on the crystal's structure and ground state.", "Without a U, r²SCAN can turn an insulating oxide or halide with moments into a metal.", "r²SCAN can give a metal moments that are too large, or that the real one lacks, and can choose the wrong order."], "caution": "Some of these results are doubtful; see the notes after them.", "values": {"band_gap_eV": 0.98, "gap_type": "between opposite spins", "valence_top_at": "zone-boundary point k = (0, 0.5, 0)", "conduction_bottom_at": "Γ", "least_direct_gap_eV": 1.1, "least_direct_gap_at": "zone-boundary point k = (0.5, 0, 0)", "sizes_of_the_largest_moments_within_atomic_spheres_μB": {"Ag": 0.56, "Rh": 0.55}}, "structure": {"cell": {"a": 4.702, "b": 4.836, "c": 6.983, "alpha": 85.86, "beta": 88.98, "gamma": 66.1}, "sites": [["Ag", "1a", 0, 0, 0], ["Rh", "1b", 0, 0, 0.5], ["P", "2i", 0.3541, 0.3359, 0.719], ["O", "2i", 0.2383, 0.2396, 0.5421], ["O", "2i", 0.25, 0.2603, 0.9132], ["O", "2i", 0.2609, 0.6835, 0.6943], ["O", "2i", 0.2788, 0.8204, 0.2819]], "relaxed_in": "r²SCAN", "starting_structure": "a calculated one, made by putting other elements into a structure from the Materials Project or the Crystallography Open Database and relaxing it with the learned potential PET-OMat"}, "ground_state": {"method": "r²SCAN", "program": "dft", "energy_above_hull_meV_per_atom": 25, "band_gap_eV": 0.0, "magnetic_order": "ferromagnetic", "kind_of_order_is_decided_in_this_method": false}, "notes_on_the_results": {"notes": ["The valence top is in the majority spin, and the conduction bottom in the other.", "HSE06 can hold up moments and open a false gap in a compound of a 4d or 5d metal that is really a metal, as many ruthenates and molybdates are.", "The structure was relaxed as a metal's, since r²SCAN leaves it no gap.", "The remaining notes are on the crystal's structure and ground state.", "The crystal's relaxation began in space group C2/m with 12 atoms in the primitive cell, and didn't keep that symmetry.", "The magnetic order is undecided, since the lowest states are too close to rank with confidence.", "The ground state leaves out spin–orbit coupling, which is strong on Rh, and can change or remove the moments, and with them the order and any gap."]}, "run_times": {"this_property": ["HSE06 single point with band energies, 2 runs (12 atoms, 120 k-points, spin-polarised): 1.7 min (bands at 12 k-points) and 1.8 min (bands at 7 k-points) on 16 vCPUs (AMD EPYC).", "PBEsol+U single point, 6 runs (12 atoms, 18 k-points, spin-polarised): 7 to 13 s each on 4 vCPUs (AMD EPYC), summing to 55 s.", "PBEsol+U search for the lowest filling of the orbitals (12 atoms, 18 k-points, spin-polarised, light settings): 14 s on 4 vCPUs (AMD EPYC).", "HSE06 single point with band energies (12 atoms, 120 k-points, bands at 12 k-points, spin-polarised): 12 min on 16 vCPUs (AMD EPYC).", "Together these used 4.3 vCPU-hours."]}}